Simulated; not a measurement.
{"formula": "PdZn", "space_group": "P4/mmm", "property": "electron–phonon coupling and superconductivity", "method": {"name": "Harmonic phonons and their coupling to the electrons by linear response in r²SCAN, without spin–orbit coupling, and then the isotropic Eliashberg equations, with an assumed μ* of 0.13, the conventional value (arXiv:cond-mat/9604124), which we take at the phonons' root mean square energy", "program": "dft", "known_error": "In our tests on 39 superconductors it gave 0.3 to 5.5 times the measured transition temperature, and typically 1.3 times, on 20 its λ was typically 1.5 times the value inferred from experiment, and a few metals that hardly superconduct, or don't, got transitions of up to 12 K."}, "notes": ["The mesh of phonons stands for a supercell 12 Å wide. The electrons' smearing of 0.4 eV, with which the phonons were calculated, can hide a weak charge-density wave. For the sums over the Fermi surface, the phonons and their coupling were interpolated onto a much denser mesh.", "A transition temperature of zero means that none was found down to 0.1 K."], "caution": "Some of these results are doubtful; see the notes after them.", "values": {"electron_phonon_coupling_lambda": 0.18, "lambda_by_the_element_that_moves": {"Pd": 0.1, "Zn": 0.07}, "three_lowest_branches_share_of_lambda_percent": 74, "most_strongly_coupled_share_of_the_zone_that_gives_half_of_lambda_percent": 36, "superconducting_temperature_K": 0.0, "superconducting_temperature_at_other_mu_star_K": {"0.10": 0, "0.16": 0}, "superconducting_temperature_anisotropic_K": 0.0, "sommerfeld_coefficient_with_phonon_enhancement_mJ_per_K2_per_mol_of_formula_units": 1.1, "states_of_both_spins_at_fermi_level_per_eV_per_atom": 0.2, "plasma_energy_eV": 7.4, "root_mean_square_fermi_speed_1e6_m_per_s": 1.2, "coupling_weighted_logarithmic_mean_phonon_energy_meV": 13, "coupling_weighted_root_mean_square_phonon_energy_meV": 16, "lambda_times_mean_square_phonon_energy_meV2": 44, "phonon_energy_below_which_half_of_lambda_lies_meV": 14, "highest_phonon_energy_meV": 28}, "structure": {"cell": {"a": 2.885, "c": 3.346}, "sites": [["Pd", "1a", 0, 0, 0], ["Zn", "1d", 0.5, 0.5, 0.5]], "relaxed_in": "r²SCAN", "starting_structure": "a measured one from the Crystallography Open Database"}, "ground_state": {"method": "r²SCAN", "program": "dft", "energy_above_hull_meV_per_atom": 0, "magnetic_order": "none"}, "notes_on_the_results": {"notes": ["With an eighth of the points on the mesh for the Fermi surface, λ comes out within 1%. The full mesh's density of states is within 3% of the converged one. The phonons' own mesh wasn't refined. At q = (0, 0, 0.5), q = (0.5, 0, 0), q = (0.5, 0, 0.5) and q = (0.5, 0.5, 0) in the reciprocal axes of the cell that is given, where a distortion would double the primitive cell, the phonons are merely interpolated, so an instability there could be missed.", "The remaining notes are on the crystal's structure and ground state.", "Learned potentials relaxed some other structures of this formula and put them higher, and DFT didn't calculate them, so one may still be lower."]}, "run_times": {"this_property": ["r²SCAN single point (2 atoms, 320 k-points): 5 s on 4 vCPUs (AMD EPYC).", "r²SCAN relaxation, 2 runs (2 atoms): 11 s (3,168 k-points, 2 steps) and 17 s (7,168 k-points, 5 steps) on 4 vCPUs (AMD EPYC).", "r²SCAN DFPT electron–phonon coupling with its ground state, Boltzmann resistivity and Eliashberg equations (2 atoms, 1,458 k-points, 54-point q-mesh, 27,648-point fine k- and q-mesh): 14 min on 16 vCPUs (AMD EPYC).", "Together these used 3.9 vCPU-hours."]}}